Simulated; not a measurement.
{"formula": "Cs2PbMnF6", "space_group": "Fm-3m", "property": "altermagnetism and spin splitting", "method": {"name": "r²SCAN+U (U = 1.7 eV on Mn)", "program": "dft", "known_error": "Its classing of a given order agreed with a second analysis for all 137 antiferromagnets in our tests, so it is as sure as the calculated order and structure."}, "notes": ["In the calculated order, spins are opposed in half of the Mn–Mn pairs at 6.46 Å and in all at 9.13 Å. The real crystal's pattern can be another.", "The values leave out spin–orbit coupling.", "The remaining notes are on the crystal's structure and ground state.", "In our tests on five chlorides and bromides, the gap in r²SCAN with a U was up to 1.5 eV too narrow. We have tested no fluoride, whose gap may be several eV too narrow.", "With spin–orbit coupling a gap in r²SCAN+U is usually too narrow, so it needn't be nearer the real one than the gap without.", "r²SCAN+U can choose the wrong magnetic order, or give one to a crystal that really has none."], "values": {"is_altermagnet": false, "largest_spin_moment_within_a_sphere_μB": 4.26}, "structure": {"cell": {"a": 9.131}, "sites": [["Cs", "8c", 0.25, 0.25, 0.25], ["Pb", "4a", 0, 0, 0], ["Mn", "4b", 0.5, 0.5, 0.5], ["F", "24e", 0.2671, 0, 0]], "relaxed_in": "r²SCAN+U (U = 1.7 eV on Mn)", "starting_structure": "a guess, made by putting other elements into another crystal's structure, and relaxing or resizing it with learned potentials"}, "ground_state": {"method": "r²SCAN+U", "program": "dft", "energy_above_hull_meV_per_atom": 0, "magnetic_order": "antiferromagnetic"}, "notes_on_the_results": {"notes": ["It isn't an altermagnet, since a translation takes one spin's atoms to the other's, which makes the two spins' bands the same at every k-point. None of the orders that were searched is one."]}}